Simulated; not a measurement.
{"formula": "Ce2Al3Ge4", "space_group": "Cmce", "property": "a calculation that gave no result", "of": {"calculation": "magnetocrystalline anisotropy", "settings": {"functional": "r2SCAN", "self-consistent": false}}, "method": {"name": "magnetocrystalline anisotropy, for the crystal as relaxed in r²SCAN", "program": "dft"}, "notes": ["The remaining notes are on the crystal's structure and ground state.", "r²SCAN leaves the 4f electron of trivalent Ce at the Fermi level, which can make an insulator a metal. A partly filled 4f shell has several states in r²SCAN, and a calculation can end in one that is up to 0.1 eV per atom above the lowest.", "r²SCAN can give a metal moments that are too large, or that the real one lacks, and can choose the wrong order."], "caution": "The crystal's structure or ground state is in some doubt; see the notes after the results.", "structure": {"cell": {"a": 6.1, "b": 15.033, "c": 7.931}, "sites": [["Ce", "8f", 0, 0.1128, 0.4181], ["Al", "4a", 0, 0, 0], ["Al", "8e", 0.25, 0.284, 0.25], ["Ge", "8e", 0.25, 0.4514, 0.25], ["Ge", "8f", 0, 0.187, 0.0528]], "relaxed_in": "r²SCAN", "starting_structure": "a calculated one from the Materials Project"}, "ground_state": {"method": "r²SCAN", "program": "dft", "energy_above_hull_meV_per_atom": 24, "magnetic_order": "ferromagnetic", "kind_of_order_is_decided_in_this_method": false}, "notes_on_the_results": {"notes": ["The anisotropy is not settled, since the spins' response to spin–orbit coupling could not be solved.", "The remaining notes are on the crystal's structure and ground state.", "The magnetic order is undecided, since the lowest states are too close to rank with confidence."]}, "run_times": {"this_calculation": ["r²SCAN single point with force-theorem magnetic anisotropy, stopped by an error (18 atoms, 144 k-points, spin-polarised): 2.7 min on 16 vCPUs (AMD EPYC)."]}}